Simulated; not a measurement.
{"formula": "RePCl9", "space_group": "P-1", "property": "effective masses", "method": {"name": "r²SCAN+rVV10 without spin–orbit coupling or phonons, as the bare bands' conductivity masses, averaged over each edge's carriers at 300 K", "program": "The DFT code and BoltzTraP2 26.3.1"}, "notes": ["A carrier's mass is the harmonic mean over directions.", "The distance to the next band is the least at one k-point, among the states within 0.1 eV of the edge.", "Spin–orbit coupling on its heavy atoms can change the masses markedly.", "The moments are held in their order, which a real crystal may have lost at 300 K. Another order, even of nearly the same energy, can halve or double a heavy mass.", "Values are capped at 50 mₑ. A heavier mass is only rough, and the interpolation's noise can make it far too light.", "The remaining notes are on the crystal's structure and ground state.", "Without a U, the gap in r²SCAN+rVV10 of a compound with moments on an open d shell can be several times too narrow.", "With spin–orbit coupling a gap in r²SCAN+rVV10 is usually too narrow, so it needn't be nearer the real one than the gap without.", "The magnetic orders were compared without spin–orbit coupling, which is strong on Re, and can change which is lowest.", "r²SCAN+rVV10 can choose the wrong magnetic order, or give one to a crystal that really has none."], "caution": "Some of these results are doubtful; see the notes after them.", "values": {"electron_mass_mₑ": 24, "electron_masses_by_direction_mₑ": {"at 18° from [011]": 14, "at 20° from [10−1]": 24, "at 13° from [1−11]": "over 50"}, "electron_density_of_states_mass_mₑ": 8.1, "effective_density_of_conduction_states_at_300_K_per_cm3": 5.7e+20, "distance_to_the_next_conduction_band_of_its_spin_eV": 0.03, "hole_mass_mₑ": 39, "hole_masses_by_direction_mₑ": {"at 4° from the normal to the ac plane": 23, "at 4° from a": 42, "at 4° from c": "over 50"}, "hole_density_of_states_mass_mₑ": 10, "effective_density_of_valence_states_at_300_K_per_cm3": 8.3e+20, "distance_to_the_next_valence_band_of_its_spin_eV": 0.01}, "structure": {"cell": {"a": 6.78, "b": 8.893, "c": 9.302, "alpha": 100.25, "beta": 95.46, "gamma": 96.22}, "sites": [["Re", "2i", 0.1135, 0.1285, 0.1731], ["P", "2i", 0.4517, 0.3149, 0.7212], ["Cl", "2i", 0.0168, 0.7438, 0.6251], ["Cl", "2i", 0.084, 0.3393, 0.0579], ["Cl", "2i", 0.1287, 0.9126, 0.2844], ["Cl", "2i", 0.2199, 0.9853, 0.9489], ["Cl", "2i", 0.2381, 0.4463, 0.7303], ["Cl", "2i", 0.337, 0.5947, 0.3779], ["Cl", "2i", 0.3458, 0.1111, 0.6115], ["Cl", "2i", 0.4431, 0.2153, 0.2601], ["Cl", "2i", 0.4406, 0.6946, 0.0798]], "relaxed_in": "r²SCAN+rVV10", "starting_structure": "a measured one from the Crystallography Open Database"}, "ground_state": {"method": "r²SCAN+rVV10", "program": "dft", "energy_above_hull_meV_per_atom": 0, "magnetic_order": "antiferromagnetic"}, "notes_on_the_results": {"notes": ["Electrons: 13.9 mₑ at 18° from [011], 24.1 at 20° from [10−1] and 90 at 13° from [1−11], with a harmonic mean of 24.1. Their density-of-states mass, with all bands and valleys, is 8.06 mₑ. At the edge's own wavevector, the next band of its spin lies 0.10 eV higher. Among the states within 0.1 eV of the edge, that vertical distance falls to about 0.03 eV.", "Holes: 23.0 mₑ at 4° from the normal to the ac plane, 41.6 at 4° from a and 100 at 4° from c, with a harmonic mean of 38.8. Their density-of-states mass, with all bands and valleys, is 10.3 mₑ. At the edge's own wavevector, the next band of its spin lies 0.09 eV lower. Among the states within 0.1 eV of the edge, that vertical distance falls to about 0.01 eV.", "The magnetic cell is twice as large as the crystal's primitive cell. That folds the bands, so the next band can be the same one, brought from another wavevector.", "The remaining notes are on the crystal's structure and ground state.", "The ground state's band edges weren't searched for again with spin–orbit coupling, so its gap with that may be too wide."], "on_the_method": {"known_error": "We have no test on magnets or on crystals of molecules or on bands as narrow as its electrons' and holes', whose masses depend strongly on the functional, and whose real carriers often hop as small polarons."}}, "run_times": {"this_property": ["r²SCAN+rVV10 single point with band energies, 6 runs (44 atoms, 48 k-points, spin-polarised): from 87 s (bands at 31 k-points) to 3.0 min (bands at 160 k-points) on 16 vCPUs (AMD EPYC), summing to 15 min.", "BoltzTraP2, band interpolation and Boltzmann transport (44 atoms, 32 bands, 77 irreducible k-points): 5 s on 4 vCPUs (AMD EPYC).", "Together these used 4.1 vCPU-hours."]}}